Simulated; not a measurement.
{"formula": "Rb2CeYSe4", "space_group": "P2/m", "property": "effective masses", "method": {"name": "r²SCAN+rVV10 without spin–orbit coupling or phonons, as the bare bands' conductivity masses, averaged over each edge's carriers at 300 K", "program": "The DFT code and BoltzTraP2 26.3.1", "known_error": "We have no test on magnets or on bands as narrow as its holes', whose masses depend strongly on the functional, and whose real carriers often hop as small polarons."}, "notes": ["A carrier's mass is the harmonic mean over directions.", "The distance to the next band is the least at one k-point, among the states within 0.1 eV of the edge.", "The moments are held in their order, which a real crystal may have lost at 300 K. Another order, even of nearly the same energy, can halve or double a heavy mass.", "Values are capped at 50 mₑ. A heavier mass is only rough, and the interpolation's noise can make it far too light.", "The remaining notes are on the crystal's structure and ground state.", "r²SCAN leaves the 4f electron of trivalent Ce at the Fermi level, which can make an insulator a metal. A partly filled 4f shell has several states in r²SCAN, and a calculation can end in one that is up to 0.1 eV per atom above the lowest.", "r²SCAN+rVV10 can choose the wrong magnetic order, or give one to a crystal that really has none."], "caution": "Some of these results are doubtful; see the notes after them.", "values": {"electron_mass_mₑ": 1.5, "electron_masses_by_direction_mₑ": {"at 4° from a": 1.4, "along b": 1.5, "at 4° from the normal to the ab plane": 1.6}, "electron_density_of_states_mass_mₑ": 1.6, "effective_density_of_conduction_states_at_300_K_per_cm3": 5.2e+19, "distance_to_the_next_conduction_band_of_its_spin_eV": 0.01, "hole_mass_mₑ": "over 50", "hole_masses_by_direction_mₑ": {"at 14° from c": "over 50", "at 14° from the normal to the bc plane": "over 50", "along b": "over 50"}, "hole_density_of_states_mass_mₑ": 26, "effective_density_of_valence_states_at_300_K_per_cm3": 3.4e+21, "distance_to_the_next_valence_band_of_its_spin_eV": 1.5}, "structure": {"cell": {"a": 7.445, "b": 4.296, "c": 8.269, "beta": 107.42}, "sites": [["Rb", "1a", 0, 0, 0], ["Rb", "1e", 0.5, 0.5, 0], ["Ce", "1f", 0, 0.5, 0.5], ["Y", "1g", 0.5, 0, 0.5], ["Se", "2m", 0.2427, 0, 0.7018], ["Se", "2n", 0.2751, 0.5, 0.3013]], "relaxed_in": "r²SCAN+rVV10", "starting_structure": "a calculated one from the Alexandria database"}, "ground_state": {"method": "r²SCAN+rVV10", "program": "dft", "energy_above_hull_meV_per_atom": 6, "magnetic_order": "antiferromagnetic", "kind_of_order_is_decided_in_this_method": false}, "notes_on_the_results": {"notes": ["Holes: 1900 mₑ at 14° from c, 3300 at 14° from the normal to the bc plane and 6400 along b, with a harmonic mean of 3100. Their density-of-states mass, with all bands and valleys, is 26.3 mₑ. At the edge's own wavevector, the next band of its spin lies 1.50 eV lower. Among the states within 0.1 eV of the edge, that vertical distance is no smaller.", "The gap of these bands, 0.93 eV, is well under HSE06's, 2.87, so their edges may be other states than the real ones, or have other shapes.", "The conduction band may be cerium's 4f, which r²SCAN misplaces.", "The magnetic cell is twice as large as the crystal's primitive cell. That folds the bands, so the next band can be the same one, brought from another wavevector.", "The remaining notes are on the crystal's structure and ground state.", "The magnetic order is undecided, since the lowest states are too close to rank with confidence.", "The gap depends on the order: in r²SCAN+rVV10 and on the same k-points, another state, with a net moment of 1.0 μB per formula unit, has a gap that is 0.07 eV narrower.", "Beside the open 4f shell of trivalent Ce, the gap in r²SCAN+rVV10 usually opens at the 4f levels, and one of this size was typically a third of HSE06's in our tests."]}, "run_times": {"this_property": ["r²SCAN+rVV10 single point with band energies, 6 runs (16 atoms, 80 k-points, spin-polarised): from 28 s (bands at 1 k-point) to 8.2 min (bands at 320 k-points) on 16 vCPUs, summing to 24 min.", "BoltzTraP2, band interpolation and Boltzmann transport (16 atoms, 14 bands, 471 irreducible k-points): 5 s on 4 vCPUs (Intel Xeon).", "Together these used 6.4 vCPU-hours."]}}